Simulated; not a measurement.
{"formula": "AgNiF4", "space_group": "P2_1/c", "property": "relaxed structure and formation energy", "method": {"name": "r²SCAN+U (U = 2.4 eV on Ni)", "program": "dft", "known_error": "On oxides and halides with a U in our tests, it missed measured formation enthalpies by 0.03 eV per atom and volumes by 1% on average. Its competing phases and elements may have used any of our builds. Put on one zero, their energies agreed within 0.13 meV per atom in nine of ten, but about one magnetic run in fifty ended in another state."}, "notes": ["A learned potential took the relaxation's first steps, and DFT finished it. No distortion of lower symmetry was looked for, except any that an order of spins or orbitals brings, so the crystal may be unstable against one.", "The hull is built from a list of measured and predicted phases of these elements, in the same method. Most of those were relaxed by a learned potential and then loosely by DFT, which in a few left the potential's cell as it was.", "The energies of the metals with a U, and of O₂, F₂ and Cl₂, each have a shift that is fitted to measured formation enthalpies.", "In our tests on fluorides of Cr and Co, the method favoured the metal's higher valence by about 0.2 eV per metal atom, which bears on the energy above the hull.", "A label such as F1 counts that element's sites, in the structure's order.", "The formation energy is relative to fcc Ag, Ni's fitted energy and F₂'s fitted energy.", "r²SCAN+U can choose the wrong magnetic order, or give one to a crystal that really has none."], "caution": "Some of these results are doubtful; see the notes after them.", "values": {"formation_energy_eV_per_atom": -1.803, "energy_above_hull_meV_per_atom": 23, "band_gap_eV": 0.76, "gap_is_direct": false, "least_direct_gap_eV": 0.83, "density_g_per_cm3": 5.35, "volume_Å3_per_atom": 12.55, "magnetic_order": "antiferromagnetic", "kind_of_order_is_decided_in_this_method": true, "net_moment_μB_per_formula_unit": 0.0, "dimensions_of_bonding": 3, "is_polar": false, "nearest_neighbours_Å": {"Ni–F": 1.96, "Ag–F": 2.04}, "neighbours": {"Ag": "6 F (2 at 2.04, 2 at 2.30 and 2 at 2.37 Å, the nearest two 180° apart)", "Ni": "6 F (2 at 1.96, 2 at 2.01 and 2 at 2.02 Å) [NiF₆ octahedron, angles 83 to 97°]", "F1": "1 Ni at 1.96 Å and 2 Ag at 2.04 and 2.37 Å", "F2": "2 Ni at 2.01 and 2.02 Å (136° apart) and 1 Ag at 2.30 Å"}, "shortest_distances_of_other_pairs_Å": {"Ag–Ni": 3.4, "Ag–Ag": 3.74, "Ni–Ni": 3.74}, "lowest_mixture_of_other_formulas": [{"formula": "AgF2", "space_group": "Pbca", "share_of_atoms": 0.5, "formation_energy_eV_per_atom": -1.342, "structure_is_from": "the Materials Project"}, {"formula": "NiF2", "space_group": "P4_2/mnm", "share_of_atoms": 0.5, "formation_energy_eV_per_atom": -2.309, "structure_is_from": "the Materials Project"}], "energy_above_that_mixture_meV_per_atom": 23}, "structure": {"cell": {"a": 5.663, "b": 4.879, "c": 5.674, "beta": 106.18}, "sites": [["Ag", "2a", 0, 0, 0], ["Ni", "2d", 0.5, 0, 0.5], ["F", "4e", 0.1726, 0.1676, 0.4042], ["F", "4e", 0.3687, 0.7093, 0.6847]], "relaxed_in": "r²SCAN+U (U = 2.4 eV on Ni)", "before_relaxation": {"source": "a calculated one, made by putting other elements into a structure from the Materials Project or the Crystallography Open Database and relaxing it with the learned potential PET-OMat", "space_group": "P2_1/c", "cell": {"a": 5.784, "b": 4.89, "c": 5.847, "beta": 107.61}, "sites": [["Ag", "2a", 0, 0, 0], ["Ni", "2d", 0.5, 0, 0.5], ["F", "4e", 0.1707, 0.176, 0.3906], ["F", "4e", 0.368, 0.7139, 0.6853]]}}, "notes_on_the_results": {"notes": ["Through its 6 F, Ag shares edges with 2 Ni, and corners with 4 Ag (Ag–F–Ag 116°) and 4 Ni. Through its 6 F, Ni shares edges with 2 Ag, and corners with 4 Ag and 4 Ni (Ni–F–Ni 136°).", "Another structure of this formula, one from Alexandria in space group P2_1/c too, is level with the crystal, and its volume is about 5% smaller.", "Occupations of the d shells' natural orbitals, out of 1 for each spin, with U = 2.4 eV on Ni: Ni, majority 1.00 × 3, 0.99, 0.97 and minority 1.00 × 2, 0.99, 0.11, 0.10.", "The band gap is indirect, from Γ to the zone-boundary point k = (0.5, 0, −0.5). The least direct gap lies at a point near k = (0.39, 0.39, −0.39). Here k is in the reciprocal axes of the conventional cell.", "The crystal has moments on Ag, which has no U, and in our tests on such compounds the gap in r²SCAN+U was typically a third of HSE06's."]}, "run_times": {"relaxation_and_ground_state": ["r²SCAN+U single point, 11 runs (12 atoms): from 11 s (96 k-points, spin-polarised, light settings) to 22 s (100 k-points, spin-polarised, light settings) on 4 vCPUs, summing to 2.8 min.", "r²SCAN+U single point, 18 runs (spin-polarised): from 8 s (12 atoms, 90 k-points, light settings) to 19 s (12 atoms, 240 k-points) on 16 vCPUs (AMD EPYC), summing to 4.1 min.", "r²SCAN+U search for the lowest filling of the orbitals (12 atoms, 3×3×3 k-mesh, spin-polarised, light settings): 91 s on 4 vCPUs (AMD EPYC).", "r²SCAN+U relaxation, 2 runs (12 atoms, 120 k-points, spin-polarised, 7 steps): 21 to 27 s each on 16 vCPUs (AMD EPYC).", "r²SCAN+U single point with band energies, 3 runs (12 atoms, 240 k-points, spin-polarised): from 16 s (bands at 15 k-points) to 30 s (bands at 364 k-points) on 16 vCPUs (AMD EPYC), summing to 70 s.", "Together these used 1.9 vCPU-hours."]}}